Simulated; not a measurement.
{"formula": "BiGaWO6", "space_group": "P-31c", "property": "band gap under pressure", "method": {"name": "r²SCAN, from cells of slightly less and more volume with the shape and atoms relaxed, at 0 K", "program": "dft", "known_error": "In our tests of r²SCAN on nine mostly stiff crystals without moments, the gap's dE/d ln V was on average 1.0 eV from the measured one and its dE/dP 7 meV per GPa, though a soft crystal's error per GPa can be many times that."}, "notes": ["The slopes leave out spin–orbit coupling, which can change them.", "The remaining notes are on the crystal's structure and ground state.", "The gap in r²SCAN is typically 20 to 30% too narrow, by our tests.", "With spin–orbit coupling a gap in r²SCAN is usually too narrow, so it needn't be nearer the real one than the gap without."], "values": {"gap_slope_with_pressure_meV_per_GPa": -31.3, "gap_slope_with_log_volume_eV": 4.53, "least_direct_gap_slope_with_log_volume_eV": 4.46, "hydrostatic_bulk_modulus_GPa": 145}, "structure": {"cell": {"a": 5.157, "c": 9.907}, "sites": [["Bi", "2b", 0, 0, 0], ["Ga", "2c", "1/3", "2/3", 0.25], ["W", "2d", "2/3", "1/3", 0.25], ["O", "12i", 0.0078, 0.3763, 0.642]], "relaxed_in": "r²SCAN", "starting_structure": "a calculated one from the Alexandria database"}, "ground_state": {"method": "r²SCAN", "program": "dft", "energy_above_hull_meV_per_atom": 57, "band_gap_eV": 1.86, "band_gap_with_spin_orbit_eV": 1.67, "magnetic_order": "none"}, "notes_on_the_results": {"notes": ["With 2% less and more volume (steps of 0.02 in ln V), and the shape and atoms relaxed, the pressure changes by +3.01 and −2.77 GPa, which is a bulk modulus of 145 GPa. Each 1% of volume changes a by 0.21% and c by 0.59%.", "The r²SCAN gap changes by −92 meV when squeezed and by +90 meV when stretched, so dE/d ln V is 4.53 eV and dE/dP is −31.3 meV per GPa.", "The least direct gap changes by −90 meV when squeezed and by +88 meV when stretched, so its dE/d ln V is 4.46 eV and its dE/dP is −30.8 meV per GPa."]}, "run_times": {"this_property": ["r²SCAN relaxation in a fixed cell, 5 runs (18 atoms, 196 k-points): from 7 s (2 steps) to 14 s (3 steps) on 16 vCPUs (AMD EPYC), summing to 51 s.", "r²SCAN single point with band energies, 3 runs (18 atoms, 48 k-points, bands at 29 k-points): 14 to 17 s each on 4 vCPUs (AMD EPYC), summing to 45 s.", "Together these used 17 vCPU-minutes."]}}